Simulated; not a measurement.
{"formula": "RbC2AsO6", "space_group": "C2/c", "property": "spin–orbit splittings at the band edges", "method": {"name": "r²SCAN with spin–orbit coupling", "program": "dft", "known_error": "In our tests on 11 semiconductors with no atom heavier than tellurium, r²SCAN's split-off energies were typically 5% under the measured ones (in Carrier and Wei, arXiv:cond-mat/0403409), while its gaps are usually too narrow, and its spin splittings have had only one test against measurement (Sakano et al., arXiv:1205.3005)."}, "notes": ["The bands, and so the gap, were made self-consistent with spin–orbit coupling, with no atom moved.", "The crystal has an inversion, which with time reversal keeps every level twofold, so no band's spins are split.", "Coordinates of k are in the reciprocal axes of the conventional cell.", "The remaining notes are on the crystal's structure and ground state.", "The gap in r²SCAN is typically 20 to 30% too narrow, by our tests."], "caution": "The crystal's structure or ground state is in some doubt; see the notes after the results.", "structure": {"cell": {"a": 10.533, "b": 7.923, "c": 9.019, "beta": 121.95}, "sites": [["Rb", "4e", 0, 0.0592, 0.25], ["As", "4e", 0, 0.5754, 0.25], ["C", "8f", 0.2186, 0.416, 0.3257], ["O", "8f", 0.0839, 0.4187, 0.1725], ["O", "8f", 0.172, 0.1589, 0.6538], ["O", "8f", 0.2904, -0.0042, 0.558]], "relaxed_in": "r²SCAN", "starting_structure": "a guess, made by putting other elements into a known structure and scaling its cell"}, "values": {"r²SCAN_gap_without_the_coupling_eV": 5.1, "r²SCAN_gap_with_the_coupling_eV": 5.09, "valence_top_at": "near k = (0.98, 0, −0.22)", "conduction_bottom_at": "Γ", "valence_spin_splitting_meV": 0, "valence_spin_splitting_coefficient_α_eV_Å": 0, "conduction_spin_splitting_meV": 0, "conduction_spin_splitting_coefficient_α_eV_Å": 0}, "ground_state": {"method": "r²SCAN", "program": "dft", "energy_above_hull_meV_per_atom": 65, "magnetic_order": "none"}, "notes_on_the_results": {"notes": ["Without the coupling, neither edge is a threefold level that lies clear of the other bands, so no split-off energy is given.", "The remaining notes are on the crystal's structure and ground state.", "The crystal's relaxation moved far from the starting structure."]}, "run_times": {"this_property": ["r²SCAN+SOC single point with band energies (20 atoms, 32 k-points, with a search for the band edges over many further k-points): 27 s on 16 vCPUs (Intel Xeon)."]}}